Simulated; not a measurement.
{"formula": "MgZn2MoN4", "space_group": "I-42m", "property": "band gap", "method": {"name": "HSE06, without phonons or spin–orbit coupling, but for the values that name the coupling", "program": "dft", "known_error": "In our tests on 150 semiconductors to which it gave 1 to 4 eV, HSE06 missed the measured gap by 0.3 eV on average, and was up to about 1 eV too narrow in ionic ones."}, "notes": ["Coordinates of k are in the reciprocal axes of the conventional cell."], "structure": {"cell": {"a": 4.69, "c": 8.945}, "sites": [["Mg", "2a", 0, 0, 0], ["Zn", "4d", 0, 0.5, 0.25], ["Mo", "2b", 0, 0, 0.5], ["N", "8i", 0.23, 0.23, 0.3803]], "relaxed_in": "r²SCAN", "starting_structure": "a calculated one from the Alexandria database"}, "values": {"band_gap_eV": 2.91, "gap_type": "direct", "valence_top_at": "zone-boundary point k = (0, 0, 1)", "conduction_bottom_at": "zone-boundary point k = (0, 0, 1)", "least_direct_gap_eV": 2.91, "band_gap_with_spin_orbit_eV": 2.88}, "ground_state": {"method": "r²SCAN", "program": "dft", "energy_above_hull_meV_per_atom": 12, "band_gap_eV": 2.02, "magnetic_order": "none"}, "notes_on_the_results": {"notes": ["The gap with spin–orbit coupling is HSE06's, less the 0.03 eV that the coupling takes from the gap in r²SCAN on this structure."]}, "run_times": {"this_property": ["HSE06 single point with band energies (8 atoms, 5×5×5 k-mesh, bands at 4 k-points): 23 s on 16 vCPUs (AMD EPYC).", "r²SCAN+SOC single point with band energies (8 atoms, 5×5×5 k-mesh, with a search for the band edges over many further k-points): 11 s on 16 vCPUs (AMD EPYC).", "Together these used 9.1 vCPU-minutes.", "Of these, the runs added for a study of the band edges with spin–orbit coupling (methods run: r²SCAN+SOC) used 2.9 vCPU-minutes.", "A calculation may also rest on runs that weren't added for it."]}}